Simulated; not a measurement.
{"formula": "NiRh4ZnAl2", "space_group": "P4/mmm", "property": "Bader charges", "method": {"name": "r²SCAN, with Bader's analysis of the density", "program": "our DFT code", "known_error": "In our tests on over 100 crystals, our DFT code's and VASP's mean charges of an element differed by 0.01 e in the median, and by about 0.3 e at most, in perchlorates, where our DFT code's match a calculation with all the electrons."}, "notes": ["Sites are numbered by element in the order of the structure's list, and are given only where an element's atoms differ by 0.05 e or more.", "A Bader charge is not an oxidation state: in a salt it's usually smaller, and in an alloy it also counts how the atoms share the space.", "Our own script averages the atoms' charges, and gives any maximum of the density on a bond between two like atoms of a non-metal or metalloid to those atoms.", "Electrons between the atoms, as in an electride, count as an atom's unless the density has a maximum there.", "The remaining notes are on the crystal's structure and ground state.", "r²SCAN can give a metal moments that are too large, or that the real one lacks, and can choose the wrong order."], "structure": {"cell": {"a": 4.194, "c": 5.934}, "sites": [["Ni", "1a", 0, 0, 0], ["Rh", "4i", 0, 0.5, 0.2465], ["Zn", "1d", 0.5, 0.5, 0.5], ["Al", "1b", 0, 0, 0.5], ["Al", "1c", 0.5, 0.5, 0]], "relaxed_in": "r²SCAN", "starting_structure": "a calculated one from the Open Quantum Materials Database"}, "values": {"mean_charges_e": {"Ni": 0.28, "Rh": -1.19, "Zn": 0.47, "Al": 2.02}, "charges_of_unlike_sites_e": {"Al1": 1.98, "Al2": 2.05}, "mean_basin_volumes_Å3": {"Ni": 10.3, "Rh": 18.3, "Zn": 10.2, "Al": 5.3}}, "ground_state": {"method": "r²SCAN", "program": "our DFT code", "energy_above_hull_meV_per_atom": 24, "magnetic_order": "ferromagnetic"}, "run_times": {"this_property": ["Our DFT code, r²SCAN single point with Bader charges (8 atoms, 810 k-points, spin-polarised): 61 s on 4 vCPUs (AMD EPYC)."]}}